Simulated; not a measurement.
{"formula": "Ag5Zn3", "space_group": "Cmmm", "property": "electric field gradients and quadrupole couplings", "method": {"name": "r²SCAN", "program": "dft", "known_error": "In our tests on 74 crystals, 83 quadrupole couplings of various elements lay typically 10% from the measured ones, and within 25% four times in five, though small ones can be far off."}, "caution": "Some of these results are doubtful; see the notes after them.", "structure": {"cell": {"a": 7.479, "b": 8.317, "c": 4.119}, "sites": [["Ag", "2a", 0, 0, 0], ["Ag", "4e", 0.25, 0.25, 0], ["Ag", "4h", 0.2713, 0, 0.5], ["Zn", "2b", 0.5, 0, 0], ["Zn", "4j", 0, 0.2369, 0.5]], "relaxed_in": "r²SCAN", "starting_structure": "a calculated one from the Alexandria database"}, "values": {"sites": null}, "ground_state": {"method": "r²SCAN", "program": "dft", "energy_above_hull_meV_per_atom": 21, "magnetic_order": "none"}, "notes_on_the_results": {"notes": ["The gradients are for atoms at rest. Vzz is the tensor's principal value of largest size, in 10²¹ V/m², and η its asymmetry. C_Q is the size of eQVzz/h, for ⁶⁷Zn, which has spin 5/2 and Q = +122 mb (Stone, IAEA, INDC(NDS)-0833, 2021). A site's number counts its element's sites in the structure's order. None is given as a value, since a gradient at Zn didn't settle.", "At Zn1, Vzz = +1.67 along b and η = 0.02, so ⁶⁷Zn has C_Q = 4.94 MHz and its highest NQR line at 1.48 MHz.", "The gradient at Zn2 didn't settle, since its Vzz of about −0.22 changes by 0.09 on a coarser mesh of k-points.", "Vzz at other sites: Ag1 +2.25, Ag2 −3.18, Ag3 −1.90.", "At another element's site that isn't called unsure, a coarser mesh of k-points may change the gradient by up to a quarter, or by 0.04 × 10²¹ V/m² where it is small."]}, "run_times": {"this_property": ["r²SCAN single point with electric field gradients, 2 runs (8 atoms): 16 s (1,458 k-points) and 26 s (3,146 k-points) on 16 vCPUs (AMD EPYC)."]}}